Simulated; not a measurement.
{"material": "amorphous SiO₂/largely crystalline HfO₂ with an oxide layer of 75% Ti and 25% Te", "family": "dipole layers between amorphous silica and largely crystalline hafnia", "design": {"dopant": "Ti", "codopant": "Te", "share": 25}, "added_cations_1e14_per_cm2": {"Te": 1.81, "Ti": 5.44}, "method": "Learned potentials made this structure. NEP89 quenched the two films, and PET-MAD relaxed them, and then, with every mass set to 25 u, melted the middle of the stack at 5000 K, held it at 3200 K for 4.5 ps, cooled it to 1400 K in 9 ps and then to 100 K, and relaxed it. r²SCAN at 500 eV (PAW, Γ point, dipole correction) then relaxed it for up to 12 steps, towards 0.12 eV/Å. Atoms tagged 0 stayed where the potentials put them, and those tagged 2 moved as one body. The undoped stacks' and crystalline oxides' values were calculated beforehand in the DFT code, with the same PAW files. A threshold shift is the vacuum step of a blank, which is the same stack with a layer of HfO₂, less this stack's.", "check_against_measurements": "This method missed its check: for six elements, differences between mean shifts were 0.32 V off, where 0.25 was allowed and predicting no change gives 0.44. That supports a large change's direction, and not its size. The other quantities are unchecked. No measured shift was compared for Te. Measured with Ti alone, in other stacks: about +0.25 V for 1 nm of its oxide (Maeng et al., Applied Physics Letters 96, 082905, 2010).", "limits": "There is no silicon channel, gate metal or fixed charge, and the layer was put at the interface by hand. The potentials have no explicit long-range electrostatics. PET-MAD's energies favour large dipoles more than r²SCAN's do, so it probably exaggerates differences between layers. The slab's free faces can set its gap. The melt's height is fixed by an assumed volume for each oxide, which the added thickness mostly repeats.", "note": "This is one small glass. Its step scatters from glass to glass by 0.6 to 1.2 V, depending on the layer, so only the mean of many is a prediction. A state's shares are as the DFT code divides it among the atoms, and another division would give other shares.", "zero_of_the_shifts": "The blank only adds HfO₂ to HfO₂, which should shift nothing, yet its vacuum step lies 0.26 ± 0.05 V from that of the stack with no layer, for an unknown cause. So the zero of these shifts is unsure by about that much, and those from the blank were mostly more negative than the measured ones.", "threshold_shift_of_all_cells_V": {"mean": -0.373, "standard_error": 0.063, "cells": 126, "mean_from_the_stack_with_no_layer": -0.104}, "r2SCAN": {"vacuum_step_hafnia_less_silica_eV": -1.48, "slab_gap_eV": 3.039, "highest_filled_state_shares": {"O": 0.94, "Si": 0.03, "Hf": 0.0, "Ti": 0.02, "Te": 0.01}, "lowest_empty_state_shares": {"O": 0.2, "Si": 0.0, "Hf": 0.04, "Ti": 0.75, "Te": 0.02}, "threshold_shift_V": 0.084, "largest_force_left_eV_per_angstrom": 0.118, "dopants": {"Te": {"effective_coordination_number": 3.35, "oxygen_bond_angstrom": 1.926, "share_of_its_oxygens_on_Si": 0.57, "share_of_its_oxygens_on_Hf": 0.14}, "Ti": {"effective_coordination_number": 4.69, "oxygen_bond_angstrom": 1.875, "share_of_its_oxygens_on_Si": 0.38, "share_of_its_oxygens_on_Hf": 0.62}}, "Si_O_Si_bridges": 40, "oxygens_on_one_Si": 16, "O_O_bonds": 0}, "structure_from_the_learned_potentials": {"cell_angstrom": [10.5, 10.5, 29.0], "elements": "O O Si O Si O O O O O Si Si O O O O O O O Si O O Si O O O O O Si O O O O Si O Si O Si O O Si O O O Si O O O Si O Si Si Si Si Si O O O O O O O O O Si Si Si Si O Si O Si O O O Hf O O O O O O O Hf Hf O O O O O Hf Hf O O O O O O Hf Hf O O Hf O Hf O O Hf Hf O Hf Hf O O Hf O Hf O O Hf O O O O O O Hf O Hf O O Hf O O O Hf O Hf Hf O O Hf Hf O O O O Ti O O Te Ti O Ti Ti O O O Te O O O O Ti O O Ti O", "tags": "111011001000011111000100110010101011101010011011010000000011000001111111212212121112222111212211112111111221122112221222212122221122111211222112111111111111111111111111", "positions_angstrom": [[0.738, 5.641, 11.531], [10.161, 4.693, 9.353], [2.37, 0.397, 9.383], [2.556, 7.418, 8.614], [0.801, 7.442, 14.606], [8.992, 1.169, 15.471], [2.048, 0.667, 7.787], [3.734, 3.728, 5.854], [1.54, 9.549, 9.761], [0.396, 8.59, 7.57], [4.088, 7.032, 8.264], [5.14, 9.681, 6.735], [4.251, 5.845, 7.177], [1.869, 3.516, 12.335], [4.995, 10.272, 12.231], [8.799, 1.814, 10.726], [0.117, 7.348, 9.752], [3.366, 10.232, 17.871], [7.866, 5.01, 7.465], [4.957, 4.532, 6.538], [5.914, 10.472, 7.937], [8.268, 10.482, 9.066], [1.022, 4.642, 8.428], [4.654, 8.32, 7.474], [6.292, 1.262, 10.295], [6.168, 9.173, 10.101], [7.579, 8.41, 7.766], [7.849, 2.363, 8.204], [8.914, 0.827, 12.005], [9.134, 9.117, 5.693], [8.653, 9.732, 11.882], [1.551, 3.405, 7.516], [7.062, 4.28, 9.854], [1.189, 8.236, 8.918], [9.909, 8.178, 13.948], [10.125, 5.96, 10.399], [4.096, 7.828, 12.157], [7.139, 3.821, 8.284], [3.518, 5.383, 11.659], [9.204, 5.132, 5.322], [2.087, 4.774, 11.257], [6.347, 9.361, 5.66], [3.873, 10.435, 6.062], [2.168, 4.667, 9.611], [5.985, 2.674, 16.077], [7.524, 7.031, 5.579], [6.082, 6.109, 11.686], [1.795, 1.547, 10.373], [2.306, 0.413, 6.204], [3.925, 0.161, 9.775], [7.704, 5.474, 5.916], [7.001, 9.549, 8.76], [0.225, 5.644, 5.709], [2.143, 3.384, 5.974], [7.676, 8.526, 6.14], [5.615, 3.677, 7.755], [6.231, 4.824, 5.51], [2.024, 1.841, 5.47], [4.748, 6.695, 9.675], [7.61, 9.587, 14.536], [0.423, 7.21, 5.253], [0.58, 5.734, 7.303], [1.295, 9.807, 5.538], [1.266, 4.502, 5.145], [0.193, 8.676, 5.978], [4.572, 6.574, 11.294], [7.302, 5.149, 11.189], [7.751, 1.433, 9.558], [8.624, 6.107, 10.982], [7.646, 0.726, 14.566], [2.541, 0.221, 12.815], [5.29, 10.481, 10.678], [9.29, 6.906, 22.02], [7.433, 6.678, 14.434], [7.54, 9.659, 23.794], [5.793, 8.37, 23.414], [2.274, 2.184, 18.562], [2.295, 4.386, 21.831], [3.075, 4.22, 15.211], [4.044, 1.976, 23.853], [8.849, 5.145, 17.888], [7.862, 1.364, 13.117], [5.835, 5.344, 18.023], [9.297, 3.128, 23.419], [0.542, 0.542, 22.32], [5.798, 4.378, 21.834], [0.546, 1.976, 23.848], [9.246, 0.142, 18.388], [0.697, 0.278, 20.086], [1.192, 1.986, 14.417], [9.291, 8.371, 23.413], [9.35, 9.178, 19.708], [4.038, 9.66, 23.788], [7.542, 7.219, 23.841], [0.517, 3.005, 20.051], [7.294, 2.779, 17.034], [4.003, 5.36, 20.258], [7.45, 8.253, 19.892], [7.542, 5.787, 22.314], [7.708, 1.453, 18.646], [7.505, 0.256, 20.271], [2.544, 7.913, 18.006], [5.784, 9.467, 19.702], [0.489, 5.521, 19.888], [2.564, 9.274, 19.642], [4.039, 7.221, 23.84], [4.042, 4.416, 23.786], [2.39, 4.017, 19.707], [1.35, 4.071, 14.516], [0.538, 9.662, 23.785], [4.041, 5.79, 22.314], [7.408, 6.821, 18.448], [4.627, 2.621, 16.965], [7.546, 1.974, 23.855], [4.043, 0.542, 22.326], [0.544, 4.417, 23.782], [5.733, 4.347, 19.782], [5.796, 9.629, 21.836], [2.293, 6.909, 22.016], [5.797, 3.125, 23.421], [2.295, 1.657, 22.032], [10.414, 0.982, 12.543], [5.792, 6.903, 22.024], [2.409, 5.103, 17.986], [2.29, 9.632, 21.83], [9.294, 4.382, 21.831], [2.295, 3.128, 23.416], [5.795, 1.653, 22.039], [4.17, 8.495, 16.775], [0.72, 8.27, 19.695], [9.293, 1.657, 22.035], [7.544, 0.54, 22.327], [9.267, 7.636, 18.283], [8.533, 4.177, 15.001], [4.027, 0.4, 20.174], [2.291, 8.373, 23.41], [4.308, 2.973, 19.572], [4.055, 4.917, 16.748], [0.541, 5.792, 22.309], [7.547, 4.415, 23.789], [9.286, 9.632, 21.834], [9.328, 4.186, 19.732], [0.835, 6.866, 18.152], [0.543, 7.221, 23.836], [5.911, 8.265, 17.84], [2.034, 8.359, 14.107], [7.558, 5.619, 20.13], [4.066, 1.374, 18.459], [0.851, 5.907, 14.123], [5.803, 4.1, 15.28], [0.339, 0.499, 15.218], [1.606, 1.548, 12.203], [4.362, 9.331, 14.974], [0.522, 1.535, 18.759], [3.649, 9.243, 13.307], [4.2, 8.331, 20.064], [7.509, 4.268, 12.521], [0.612, 7.359, 16.222], [8.164, 8.282, 13.207], [6.297, 1.352, 15.186], [0.322, 3.876, 16.237], [9.471, 2.641, 18.252], [5.878, 0.609, 18.295], [7.162, 4.945, 14.193], [0.845, 0.869, 16.949], [4.162, 6.688, 16.072], [9.113, 3.78, 16.667], [7.465, 3.063, 19.835]]}, "structure_after_r2SCAN": {"cell_angstrom": [10.5, 10.5, 29.0], "elements": "O O Si O Si O O O O O Si Si O O O O O O O Si O O Si O O O O O Si O O O O Si O Si O Si O O Si O O O Si O O O Si O Si Si Si Si Si O O O O O O O O O Si Si Si Si O Si O Si O O O Hf O O O O O O O Hf Hf O O O O O Hf Hf O O O O O O Hf Hf O O Hf O Hf O O Hf Hf O Hf Hf O O Hf O Hf O O Hf O O O O O O Hf O Hf O O Hf O O O Hf O Hf Hf O O Hf Hf O O O O Ti O O Te Ti O Ti Ti O O O Te O O O O Ti O O Ti O", "tags": "111011001000011111000100110010101011101010011011010000000011000001111111212212121112222111212211112111111221122112221222212122221122111211222112111111111111111111111111", "positions_angstrom": [[0.616, 5.561, 11.536], [10.149, 4.664, 9.324], [2.418, 0.398, 9.375], [2.556, 7.418, 8.614], [1.305, 7.606, 14.553], [9.584, 1.191, 15.419], [2.048, 0.667, 7.787], [3.734, 3.728, 5.854], [1.577, 9.555, 9.756], [0.396, 8.59, 7.57], [4.088, 7.032, 8.264], [5.14, 9.681, 6.735], [4.251, 5.845, 7.177], [2.2, 3.688, 12.282], [5.203, 10.538, 12.222], [8.955, 1.847, 10.652], [0.161, 7.332, 9.766], [4.197, 10.538, 17.84], [7.866, 5.01, 7.465], [4.957, 4.532, 6.538], [5.914, 10.472, 7.937], [8.292, 10.468, 9.049], [1.022, 4.642, 8.428], [4.654, 8.32, 7.474], [6.377, 1.34, 10.244], [6.215, 9.23, 10.133], [7.579, 8.41, 7.766], [7.849, 2.363, 8.204], [9.227, 0.954, 11.969], [9.134, 9.117, 5.693], [9.053, 9.849, 11.864], [1.551, 3.405, 7.516], [7.06, 4.261, 9.854], [1.189, 8.236, 8.918], [10.391, 8.351, 13.984], [10.085, 5.949, 10.343], [4.479, 8.06, 12.153], [7.139, 3.821, 8.284], [3.389, 5.817, 11.618], [9.204, 5.132, 5.322], [2.102, 4.96, 11.229], [6.347, 9.361, 5.66], [3.873, 10.435, 6.062], [2.169, 4.762, 9.597], [6.733, 2.881, 16.09], [7.524, 7.031, 5.579], [6.07, 6.008, 11.695], [1.917, 1.607, 10.334], [2.306, 0.413, 6.204], [3.976, 0.168, 9.785], [7.704, 5.474, 5.916], [7.001, 9.549, 8.76], [0.225, 5.644, 5.709], [2.143, 3.384, 5.974], [7.676, 8.526, 6.14], [5.615, 3.677, 7.755], [6.231, 4.824, 5.51], [2.024, 1.841, 5.47], [4.83, 6.786, 9.657], [8.074, 9.657, 14.525], [0.423, 7.21, 5.253], [0.58, 5.734, 7.303], [1.295, 9.807, 5.538], [1.266, 4.502, 5.145], [0.193, 8.676, 5.978], [4.678, 6.742, 11.285], [7.34, 5.179, 11.143], [7.85, 1.438, 9.545], [8.566, 6.211, 10.804], [8.191, 0.793, 14.591], [2.819, 0.447, 12.881], [5.378, 10.584, 10.643], [10.14, 7.254, 21.946], [8.029, 6.785, 14.407], [8.39, 10.006, 23.719], [6.643, 8.717, 23.34], [3.1, 2.503, 18.477], [3.145, 4.734, 21.756], [3.763, 4.511, 15.116], [4.894, 2.324, 23.778], [9.617, 5.499, 17.807], [8.219, 1.457, 13.137], [6.652, 5.649, 17.942], [10.147, 3.475, 23.344], [1.392, 0.89, 22.245], [6.648, 4.725, 21.759], [1.396, 2.324, 23.773], [10.086, 0.486, 18.326], [1.55, 0.636, 20.006], [1.568, 2.279, 14.351], [10.141, 8.718, 23.338], [10.135, 9.523, 19.65], [4.888, 10.008, 23.714], [8.392, 7.566, 23.766], [1.342, 3.348, 19.95], [8.082, 3.072, 16.968], [4.851, 5.697, 20.183], [8.245, 8.575, 19.836], [8.392, 6.135, 22.24], [8.54, 1.786, 18.585], [8.371, 0.564, 20.195], [3.273, 8.244, 17.899], [6.594, 9.792, 19.628], [1.282, 5.875, 19.81], [3.361, 9.592, 19.586], [4.889, 7.568, 23.766], [4.892, 4.763, 23.712], [3.255, 4.331, 19.64], [2.012, 4.314, 14.459], [1.388, 10.009, 23.71], [4.891, 6.137, 22.24], [8.188, 7.168, 18.369], [5.386, 2.946, 16.981], [8.396, 2.322, 23.781], [4.893, 0.89, 22.252], [1.394, 4.764, 23.707], [6.56, 4.678, 19.704], [6.646, 9.976, 21.761], [3.143, 7.256, 21.942], [6.647, 3.472, 23.346], [3.145, 2.004, 21.958], [10.707, 1.214, 12.518], [6.642, 7.25, 21.949], [3.263, 5.392, 17.93], [3.14, 9.98, 21.756], [10.145, 4.729, 21.756], [3.145, 3.476, 23.342], [6.645, 2.001, 21.964], [4.913, 8.772, 16.727], [1.507, 8.614, 19.652], [10.143, 2.004, 21.96], [8.394, 0.887, 22.253], [10.053, 7.998, 18.222], [9.334, 4.308, 14.853], [4.84, 0.719, 20.126], [3.141, 8.72, 23.335], [5.129, 3.288, 19.563], [4.827, 5.188, 16.622], [1.391, 6.139, 22.234], [8.397, 4.762, 23.714], [10.136, 9.979, 21.759], [10.141, 4.531, 19.657], [1.576, 7.192, 18.118], [1.393, 7.568, 23.762], [6.71, 8.612, 17.766], [2.482, 8.574, 14.054], [8.381, 5.953, 20.056], [4.86, 1.684, 18.435], [1.411, 6.104, 13.983], [6.533, 4.261, 15.224], [0.971, 0.702, 15.173], [1.898, 1.736, 12.163], [4.829, 9.614, 14.938], [1.344, 1.879, 18.666], [4.024, 9.469, 13.314], [5.007, 8.651, 19.964], [7.833, 4.367, 12.447], [1.239, 7.482, 16.169], [8.669, 8.387, 13.191], [6.925, 1.465, 15.333], [1.101, 4.261, 16.243], [10.281, 2.994, 18.159], [6.694, 0.971, 18.283], [7.875, 5.039, 14.142], [1.587, 1.2, 16.832], [4.986, 6.976, 16.002], [9.884, 4.137, 16.6], [8.306, 3.389, 19.769]]}, "run_times": ["melt and quench of 2 cells with the learned potential PET-MAD, 64 runs (168 atoms): 2,744 to 5,994 s each on 4 vCPUs (AMD EPYC, Intel Xeon).", "r²SCAN relaxation, 128 runs (168 atoms): 97 to 1,153 s each on 16 vCPUs (AMD EPYC, Intel Xeon).", "HSE06 single point, 4 runs (168 atoms): 422 to 689 s each on 16 vCPUs (AMD EPYC, Intel Xeon)."]}